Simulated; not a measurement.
{"formula": "PbZrO3", "space_group": "R-3", "property": "band gap under pressure", "method": {"name": "r²SCAN+rVV10, from cells of slightly less and more volume with the shape and atoms relaxed, at 0 K", "program": "dft", "known_error": "In our tests of r²SCAN on nine mostly stiff crystals without moments, the gap's dE/d ln V was on average 1.0 eV from the measured one and its dE/dP 7 meV per GPa, though a soft crystal's error per GPa can be many times that."}, "notes": ["Its molecules, chains or layers are only weakly bound to one another, so the modulus, and any slope per GPa, is rough.", "The slopes leave out spin–orbit coupling, which can change them.", "The remaining notes are on the crystal's structure and ground state.", "The gap in r²SCAN+rVV10 is typically 20 to 30% too narrow, by our tests.", "With spin–orbit coupling a gap in r²SCAN+rVV10 is usually too narrow, so it needn't be nearer the real one than the gap without."], "caution": "Some of these results are doubtful; see the notes after them.", "values": {"gap_slope_with_pressure_meV_per_GPa": -4.0, "gap_slope_with_log_volume_eV": 0.1, "least_direct_gap_slope_with_log_volume_eV": null, "hydrostatic_bulk_modulus_GPa": 25.9}, "measured": ["Measured on PbZrO3 (orthorhombic (I), Pbam): bulk modulus 154 GPa (K0' fixed at 4, Birch-Murnaghan fit, X-ray diffraction).", "Measured on PbZrO3 (Pbam): bulk modulus 102 GPa."], "structure": {"cell": {"a": 5.561, "c": 18.403}, "sites": [["Pb", "6c", 0, 0, 0.1203], ["Zr", "6c", 0, 0, 0.3367], ["O", "18f", 0.0042, 0.3652, 0.939]], "relaxed_in": "r²SCAN+rVV10", "starting_structure": "a calculated one from the Alexandria database"}, "ground_state": {"method": "r²SCAN+rVV10", "program": "dft", "energy_above_hull_meV_per_atom": 89, "band_gap_eV": 3.24, "band_gap_with_spin_orbit_eV": 3.0, "magnetic_order": "none"}, "notes_on_the_results": {"notes": ["With 2% less and more volume (steps of 0.02 in ln V), and the shape and atoms relaxed, the pressure changes by +0.58 and −0.46 GPa, which is a bulk modulus of 25.9 GPa. Each 1% of volume changes a by −0.04% and c by 1.08%.", "The r²SCAN+rVV10 gap changes by +1 meV when squeezed and by +5 meV when stretched, so dE/d ln V is 0.10 eV and dE/dP is −4.0 meV per GPa. The two sides differ, so that slope is rough.", "The least direct gap changes by −109 meV when squeezed and by +97 meV when stretched. Those make no single slope. The squeezed side alone gives a dE/d ln V of 5.47 eV and the stretched side 4.85, and neither counts as a result.", "A slope of under 1 eV in the volume is within the method's error, so even its sign is unsure.", "The remaining notes are on the crystal's structure and ground state.", "Another structure of this formula, a measured one (COD 2003071) in space group Pbam, lies 63 meV per atom below the crystal."]}, "run_times": {"this_property": ["r²SCAN+rVV10 relaxation in a fixed cell, 5 runs (10 atoms, 245 k-points): from 6 s (1 step) to 14 s (6 steps) on 16 vCPUs (AMD EPYC), summing to 54 s.", "r²SCAN+rVV10 single point with band energies, 3 runs (10 atoms, 4×4×4 k-mesh, bands at 27 k-points): 8 to 9 s each on 4 vCPUs (AMD EPYC), summing to 25 s.", "Together these used 16 vCPU-minutes."]}}